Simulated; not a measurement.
{"formula": "CsMgInF6", "space_group": "Imma", "property": "Bader charges", "method": {"name": "r²SCAN, with Bader's analysis of the density", "program": "our DFT code", "known_error": "In our tests on over 100 crystals, our DFT code's and VASP's mean charges of an element differed by 0.01 e in the median, and by about 0.3 e at most, in perchlorates, where our DFT code's match a calculation with all the electrons."}, "notes": ["Sites are numbered by element in the order of the structure's list, and are given only where an element's atoms differ by 0.05 e or more.", "A Bader charge is not an oxidation state: in a salt it's usually smaller, and in an alloy it also counts how the atoms share the space.", "Our own script averages the atoms' charges, and gives any maximum of the density on a bond between two like atoms of a non-metal or metalloid to those atoms.", "The remaining notes are on the crystal's structure and ground state.", "The gap of a halide in r²SCAN is typically 25 to 35% too narrow, by our tests."], "structure": {"cell": {"a": 7.405, "b": 7.711, "c": 10.607}, "sites": [["Cs", "4e", 0, 0.25, 0.5924], ["Mg", "4c", 0.25, 0.25, 0.25], ["In", "4a", 0, 0, 0], ["F", "4e", 0, 0.25, 0.3007], ["F", "4e", 0, 0.25, 0.9172], ["F", "16j", 0.206, 0.0658, 0.1208]], "relaxed_in": "r²SCAN", "starting_structure": "a calculated one from the Materials Project"}, "values": {"mean_charges_e": {"Cs": 0.95, "Mg": 1.8, "In": 2.2, "F": -0.82}, "charges_of_unlike_sites_e": {"F1": -0.89, "F2": -0.78, "F3": -0.82}, "mean_basin_volumes_Å3": {"Cs": 38.9, "Mg": 4.4, "In": 11.1, "F": 15.9}}, "ground_state": {"method": "r²SCAN", "program": "our DFT code", "energy_above_hull_meV_per_atom": 0, "magnetic_order": "none"}, "run_times": {"this_property": ["Our DFT code, r²SCAN single point with Bader charges (18 atoms, 5×5×5 k-mesh): 13 s on 4 vCPUs (AMD EPYC)."]}}